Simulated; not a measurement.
{"material": "TaPt₂ on SiGe(001)", "family": "metallic compounds on silicon and germanium", "design": {"semiconductor": "SiGe", "face": "(001)", "contact": "TaPt2"}, "name": "TaPt₂ on SiGe(001)", "semiconductor": "SiGe", "semiconductor_face": "(001)", "contact": "TaPt2", "contact_structure": "relaxed from COD 1523693", "contact_space_group": "Cmcm", "spin": "none, so any magnetic order is left out", "terminating_element": null, "segregated_element": null, "method": "Periodic cells of alternating semiconductor and contact, each with two interfaces and its own orientation of the contact, which takes the strain. The learned potential PET-MAD chose each cell's endings and arrangement. Our DFT code then relaxed all but the semiconductor's middle in r²SCAN (PAW, 480 eV). A barrier joins r²SCAN's Fermi level to the bulk's HSE06 band edges through the electrostatic potential in that middle, with spin–orbit coupling in the valence edge. It and the interface energy are means of the cell's two interfaces. The interface energy is against the bulk semiconductor and the strained contact, whose strain energy is the learned potential's, at the chemical potentials given, which are in the middle of any range that is left free, and against the pure element for any added atoms. That with no reservoir has each cell at the potentials that favour it least, of those that the two crystals allow. A relaxation has settled once its forces are under 0.12 eV/Å and the next step promises under 0.03 eV, or once they are under 0.35 eV/Å and two steps have gained under 0.03 eV.", "check_against_measurements": {"summary": "This method failed its comparison with measurements on such contacts. Against published barriers of 12 compound contacts on Si and Ge, half of them sputtered nitrides and most with one reading, it was 0.30 eV off (root mean square). The difference between two contacts was 0.36 eV off, which is worse than the 0.26 eV of predicting none, and had the right sign in only 7 of 18 pairs that differ by 0.2 eV or more. Three of the nitrides, including the worst miss, had an amorphous layer at the interface, which the calculation lacks, but it fails without them too. SiGe and interface energies are unchecked. So these values are this method's, and aren't known to be a real contact's.", "properties": {}}, "notes": ["every interface is clean and at 0 K; the search lets the outer 3 to 4 Å of each crystal mix, which for a reactive metal can take up most or all of the contact, as that may be only 11 Å thick", "the search is short and can miss the lowest arrangement, and the barriers have no image lowering or band bending", "the k-mesh is shifted to leave out the zone's centre, so states at a band's very edge aren't sampled; a negative barrier means that the Fermi level lies in the band, and its size is rough", "VASP supplied the band edges' small steps from the k-mesh to the true extrema, and the spin–orbit shift", "SiGe is an ordered crystal, which stands for the alloy with equal parts"], "caution": "Some of these results are doubtful; see the notes after them.", "electron_barrier_eV": 0.79, "hole_barrier_eV": 0.24, "hse06_band_gap_eV": 1.03, "interface_energy_J_per_m2": 0.46, "interface_energy_with_no_reservoir_J_per_m2": 0.46, "values_are": "means over the cells", "cells_without_a_result": 0, "barrier_standard_error_eV": 0.14, "barrier_standard_error_is": "from the 0.14 eV by which such a contact's cells usually scatter", "chemical_potentials_against_the_elements_eV": {"Si": 0.01, "Ge": 0.01, "Ta": -1.23, "Pt": -0.61}, "cells": [{"contact_face": "(001)", "contact_strains_percent": [-3.0, -6.2], "area_angstrom2": 92.2, "formula": "Ge54Pt70Si62Ta35", "electron_barrier_eV": 0.79, "hole_barrier_eV": 0.24, "interface_energy_J_per_m2": 0.46, "k_mesh": [4, 2, 1], "largest_force_eV_per_angstrom": 0.101, "relaxation_settled": true, "thickest_mixed_layer_angstrom": 2.4, "contact_atoms": 105, "contact_atoms_over_3.6_angstrom_from_the_semiconductors": 71, "structure_from_the_learned_potential": {"lattice_angstrom": [[-7.841, 0.0, 0.0], [-3.921, -11.762, 0.0], [0.763, -1.939, 44.532]], "species": ["Pt", "Pt", "Ta", "Ta", "Ta", "Ta", "Ta", "Pt", "Pt", "Pt", "Pt", "Pt", "Pt", "Pt", "Pt", "Pt", "Ta", "Ta", "Pt", "Pt", "Pt", "Pt", "Ta", "Ta", "Ta", "Pt", "Pt", "Pt", "Pt", "Pt", "Si", "Si", "Si", "Si", "Si", "Si", "Si", "Si", "Ge", "Ge", "Ge", "Ge", "Ge", "Ge", "Si", "Si", "Si", "Si", "Si", "Si", "Ge", "Ge", "Ge", "Ge", "Ge", "Ge", "Si", "Si", "Si", "Si", "Si", "Si", "Ge", "Ge", "Ge", "Ge", "Ge", "Ge", "Si", "Si", "Si", "Si", "Si", "Si", "Ge", "Ge", "Ge", "Ge", "Ge", "Ge", "Si", "Si", "Si", "Si", "Si", "Si", "Ge", "Ge", "Ge", "Ge", "Ge", "Ge", "Si", "Si", "Si", "Si", "Si", "Si", "Ge", "Ge", "Ge", "Ge", "Ge", "Ge", "Si", "Si", "Si", "Si", "Si", "Si", "Ge", "Ge", "Ge", "Ge", "Ge", "Ge", "Si", "Si", "Si", "Si", "Si", "Si", "Ge", "Ge", "Ge", "Ge", "Ge", "Ge", "Si", "Si", "Si", "Si", "Si", "Si", "Ge", "Ge", "Ge", "Ge", "Ge", "Ge", "Si", "Si", "Si", "Si", "Si", "Pt", "Pt", "Pt", "Pt", "Ta", "Pt", "Pt", "Ta", "Pt", "Pt", "Pt", "Ta", "Ta", "Pt", "Ta", "Si", "Pt", "Pt", "Pt", "Pt", "Pt", "Pt", "Pt", "Pt", "Ta", "Ta", "Pt", "Ta", "Ta", "Pt", "Ta", "Ta", "Ta", "Ta", "Ta", "Ta", "Pt", "Pt", "Pt", "Pt", "Pt", "Pt", "Pt", "Pt", "Pt", "Pt", "Ta", "Ta", "Ta", "Ta", "Ta", "Pt", "Pt", "Pt", "Pt", "Pt", "Pt", "Pt", "Pt", "Pt", "Pt", "Ta", "Ta", "Ta", "Ta", "Ta", "Pt", "Pt", "Pt", "Pt", "Pt", "Pt", "Pt", "Pt", "Pt", "Pt"], "cartesian_positions_angstrom": [[-3.866, -6.477, -17.207], [-3.837, -11.209, -17.078], [-10.388, -8.838, -16.961], [-6.504, -1.839, -16.667], [-2.565, -4.138, -17.112], [-6.544, -6.435, -16.697], [-6.482, -11.194, -16.845], [-3.858, -1.81, -16.707], [-7.871, -4.144, -16.549], [-5.181, -8.809, -16.956], [-7.82, -8.859, -16.46], [-1.246, -1.778, -17.224], [-5.131, -4.172, -16.428], [-9.213, -6.497, -16.219], [-9.107, -11.227, -16.191], [-11.015, -9.816, -14.632], [-4.435, -7.463, -14.65], [-0.563, -0.463, -14.631], [-7.223, -2.691, -14.23], [-3.224, -0.519, -14.33], [-3.291, -5.132, -14.518], [-7.188, -7.22, -14.24], [-4.571, -2.759, -14.28], [-8.557, -5.003, -14.155], [-8.493, -9.78, -14.052], [-5.872, -9.769, -14.283], [-5.886, -0.326, -13.459], [-9.836, -7.52, -13.453], [-5.805, -4.908, -13.215], [-2.032, -2.955, -13.18], [-5.858, -8.111, -12.509], [-5.863, -11.381, -12.534], [-3.85, -4.037, -11.988], [-7.691, -3.852, -11.918], [-3.661, -7.761, -11.831], [-7.588, -0.076, -11.86], [-4.146, -0.083, -11.804], [-8.086, -7.757, -11.76], [-3.852, -9.801, -10.488], [-3.95, -2.071, -10.45], [-3.842, -5.853, -10.395], [-7.771, -1.977, -10.399], [-7.875, -5.786, -10.398], [-8.0, -9.807, -10.422], [-5.904, -9.801, -9.155], [-1.956, -1.972, -9.086], [-5.862, -5.869, -9.072], [-5.852, -1.983, -8.986], [-1.942, -5.834, -8.963], [-9.865, -9.8, -8.955], [-5.886, -11.75, -7.701], [-5.882, -7.856, -7.696], [-5.869, -3.945, -7.622], [-1.952, -3.878, -7.609], [-5.884, -0.014, -7.603], [-9.805, -7.821, -7.601], [-7.823, -7.843, -6.252], [-7.83, -3.917, -6.234], [-3.943, -7.84, -6.25], [-3.916, -3.918, -6.232], [-3.904, 0.004, -6.253], [-0.024, -0.001, -6.254], [-7.841, -5.881, -4.852], [-7.841, -1.96, -4.852], [-3.921, -5.881, -4.852], [-3.921, -1.96, -4.852], [-7.841, -9.802, -4.852], [-3.921, -9.802, -4.852], [-5.881, -9.802, -3.465], [-5.881, -5.881, -3.465], [-9.802, -9.802, -3.465], [-1.96, -5.881, -3.465], [-1.96, -1.96, -3.465], [-5.881, -1.96, -3.465], [-5.881, -7.841, -2.079], [-5.881, -3.921, -2.079], [-9.802, -7.841, -2.079], [-1.96, -3.921, -2.079], [-5.881, -11.762, -2.079], [-9.802, -11.762, -2.079], [-3.921, -11.762, -0.693], [-3.921, -7.841, -0.693], [-7.841, -11.762, -0.693], [-7.841, -7.841, -0.693], [-7.841, -3.921, -0.693], [-3.921, -3.921, -0.693], [-3.921, -9.802, 0.693], [-3.921, -5.881, 0.693], [-7.841, -9.802, 0.693], [-7.841, -5.881, 0.693], [-7.841, -1.96, 0.693], [-3.921, -1.96, 0.693], [-5.881, -1.96, 2.079], [-9.802, -9.802, 2.079], [-1.96, -1.96, 2.079], [-5.881, -9.802, 2.079], [-5.881, -5.881, 2.079], [-1.96, -5.881, 2.079], [-9.802, -11.762, 3.465], [-9.802, -7.841, 3.465], [-5.881, -11.762, 3.465], [-5.881, -7.841, 3.465], [-5.881, -3.921, 3.465], [-1.96, -3.921, 3.465], [-3.921, -3.921, 4.852], [-7.841, -11.762, 4.852], [-7.841, -3.921, 4.852], [-3.921, -11.762, 4.852], [-3.921, -7.841, 4.852], [-7.841, -7.841, 4.852], [-3.929, -1.947, 6.247], [-7.84, -9.812, 6.273], [-7.834, -1.951, 6.219], [-3.925, -9.806, 6.252], [-3.926, -5.887, 6.24], [-7.834, -5.892, 6.233], [-9.796, -5.906, 7.611], [-1.941, -1.926, 7.599], [-5.905, -1.936, 7.632], [-5.886, -5.893, 7.636], [-9.821, -9.809, 7.664], [-5.867, -9.844, 7.676], [-1.922, -3.905, 8.912], [-5.895, -3.908, 8.987], [-5.877, -7.865, 9.038], [-9.823, -7.84, 9.053], [-5.939, -0.0, 9.076], [-1.923, -0.048, 9.103], [-3.869, -3.861, 10.254], [-7.87, -3.922, 10.369], [-3.949, -0.06, 10.407], [-7.843, -7.862, 10.428], [-3.943, -7.806, 10.473], [-7.837, -0.053, 10.613], [-3.928, -5.74, 11.688], [-7.899, -9.865, 11.774], [-7.812, -5.873, 11.755], [-4.031, -2.034, 11.767], [-3.994, -9.737, 11.917], [-7.691, -2.121, 11.984], [-5.87, -5.239, 13.084], [-1.981, -5.828, 13.052], [-2.048, -1.768, 13.119], [-9.811, -10.212, 13.208], [-6.066, -9.829, 13.318], [-5.757, -2.752, 13.434], [-5.411, -7.036, 14.593], [-5.508, -11.76, 14.685], [-6.436, -0.146, 14.795], [-3.994, -9.439, 14.901], [-2.686, -7.071, 14.918], [-9.348, -4.612, 14.966], [-8.057, -2.3, 14.986], [-6.632, -4.553, 15.392], [-3.056, -2.389, 15.213], [-9.238, -9.394, 15.337], [-7.878, -6.997, 15.431], [-4.089, -4.876, 15.598], [-6.572, -9.313, 15.677], [-7.888, -11.651, 15.778], [-5.379, -2.232, 15.821], [-4.618, -10.675, 17.218], [-7.119, -1.246, 17.374], [-3.311, -8.329, 17.286], [-8.388, -3.597, 17.356], [-7.128, -5.985, 17.782], [-4.534, -1.253, 18.146], [-8.436, -8.308, 17.756], [-4.482, -5.996, 18.077], [-9.763, -5.971, 17.485], [-1.915, -1.314, 17.656], [-3.187, -3.645, 17.865], [-9.848, -10.62, 17.789], [-5.803, -8.313, 18.112], [-7.16, -10.683, 18.207], [-5.819, -3.652, 18.077], [-3.793, -4.815, 20.407], [-7.743, -2.423, 20.011], [-3.79, -0.135, 20.574], [-3.819, -9.546, 20.026], [-7.721, -7.182, 20.289], [-9.056, -4.834, 19.799], [-5.158, -2.488, 20.635], [-1.24, -0.095, 19.867], [-9.034, -9.542, 20.223], [-5.092, -7.203, 20.615], [-2.504, -7.177, 19.8], [-6.434, -4.827, 20.438], [-2.492, -2.445, 20.315], [-6.407, -0.119, 20.114], [-6.389, -9.526, 20.686], [-9.618, -6.059, 22.408], [-5.699, -3.73, 22.955], [-1.778, -1.36, 22.707], [-9.63, -10.739, 22.686], [-5.692, -8.391, 23.023], [-3.065, -3.718, 22.848], [-7.001, -1.373, 22.557], [-7.014, -10.781, 23.171], [-3.122, -8.416, 22.341], [-7.032, -6.061, 22.935], [-4.334, -6.054, 23.025], [-8.281, -3.692, 22.29], [-4.381, -1.34, 23.155], [-4.42, -10.746, 22.42], [-8.306, -8.389, 22.727], [-3.717, -4.863, 25.332], [-7.624, -2.511, 25.017], [-3.692, -0.19, 25.534], [-3.7, -9.611, 25.01], [-7.64, -7.245, 25.311], [-8.957, -4.891, 24.753], [-5.044, -2.531, 25.651], [-1.116, -0.181, 25.028], [-8.926, -9.594, 25.214], [-4.991, -7.246, 25.506], [-2.379, -7.221, 24.85], [-6.361, -4.872, 25.475], [-2.385, -2.525, 25.3], [-6.276, -0.178, 25.036], [-6.284, -9.589, 25.601]]}, "structure_relaxed_in_r2scan": {"lattice_angstrom": [[-7.841, 0.0, 0.0], [-3.921, -11.762, 0.0], [1.477, -2.288, 44.576]], "species": ["Pt", "Pt", "Ta", "Ta", "Ta", "Ta", "Ta", "Pt", "Pt", "Pt", "Pt", "Pt", "Pt", "Pt", "Pt", "Pt", "Ta", "Ta", "Pt", "Pt", "Pt", "Pt", "Ta", "Ta", "Ta", "Pt", "Pt", "Pt", "Pt", "Pt", "Si", "Si", "Si", "Si", "Si", "Si", "Si", "Si", "Ge", "Ge", "Ge", "Ge", "Ge", "Ge", "Si", "Si", "Si", "Si", "Si", "Si", "Ge", "Ge", "Ge", "Ge", "Ge", "Ge", "Si", "Si", "Si", "Si", "Si", "Si", "Ge", "Ge", "Ge", "Ge", "Ge", "Ge", "Si", "Si", "Si", "Si", "Si", "Si", "Ge", "Ge", "Ge", "Ge", "Ge", "Ge", "Si", "Si", "Si", "Si", "Si", "Si", "Ge", "Ge", "Ge", "Ge", "Ge", "Ge", "Si", "Si", "Si", "Si", "Si", "Si", "Ge", "Ge", "Ge", "Ge", "Ge", "Ge", "Si", "Si", "Si", "Si", "Si", "Si", "Ge", "Ge", "Ge", "Ge", "Ge", "Ge", "Si", "Si", "Si", "Si", "Si", "Si", "Ge", "Ge", "Ge", "Ge", "Ge", "Ge", "Si", "Si", "Si", "Si", "Si", "Si", "Ge", "Ge", "Ge", "Ge", "Ge", "Ge", "Si", "Si", "Si", "Si", "Si", "Pt", "Pt", "Pt", "Pt", "Ta", "Pt", "Pt", "Ta", "Pt", "Pt", "Pt", "Ta", "Ta", "Pt", "Ta", "Si", "Pt", "Pt", "Pt", "Pt", "Pt", "Pt", "Pt", "Pt", "Ta", "Ta", "Pt", "Ta", "Ta", "Pt", "Ta", "Ta", "Ta", "Ta", "Ta", "Ta", "Pt", "Pt", "Pt", "Pt", "Pt", "Pt", "Pt", "Pt", "Pt", "Pt", "Ta", "Ta", "Ta", "Ta", "Ta", "Pt", "Pt", "Pt", "Pt", "Pt", "Pt", "Pt", "Pt", "Pt", "Pt", "Ta", "Ta", "Ta", "Ta", "Ta", "Pt", "Pt", "Pt", "Pt", "Pt", "Pt", "Pt", "Pt", "Pt", "Pt"], "cartesian_positions_angstrom": [[-4.016, -6.503, -17.279], [-3.98, -11.248, -16.838], [-10.554, -8.85, -16.846], [-6.559, -1.862, -16.681], [-2.672, -4.175, -17.284], [-6.647, -6.48, -16.683], [-6.61, -11.208, -16.848], [-3.919, -1.863, -16.562], [-7.938, -4.175, -16.535], [-5.322, -8.884, -17.282], [-7.958, -8.864, -16.55], [-1.342, -1.839, -17.204], [-5.171, -4.244, -16.264], [-9.38, -6.475, -16.209], [-9.187, -11.258, -16.178], [-11.055, -9.816, -14.47], [-4.44, -7.428, -14.743], [-0.6, -0.519, -14.498], [-7.214, -2.703, -14.258], [-3.205, -0.522, -14.241], [-3.344, -5.166, -14.177], [-7.173, -7.28, -14.255], [-4.576, -2.768, -14.184], [-8.568, -5.045, -14.163], [-8.517, -9.805, -14.085], [-5.895, -9.799, -14.607], [-5.87, -0.335, -13.426], [-9.792, -7.532, -13.427], [-5.953, -4.89, -13.159], [-1.995, -2.939, -13.153], [-5.843, -8.419, -12.561], [-5.86, -11.006, -12.509], [-3.872, -4.092, -11.96], [-7.772, -3.828, -11.903], [-3.684, -7.783, -11.866], [-7.598, -0.015, -11.851], [-4.096, -0.058, -11.803], [-8.021, -7.8, -11.772], [-3.857, -9.783, -10.448], [-3.923, -2.06, -10.474], [-3.867, -5.895, -10.386], [-7.782, -1.949, -10.41], [-7.865, -5.806, -10.427], [-8.015, -9.81, -10.392], [-5.905, -9.803, -9.121], [-1.948, -1.976, -9.072], [-5.876, -5.87, -9.055], [-5.845, -1.973, -9.006], [-1.941, -5.867, -8.976], [-9.862, -9.801, -8.912], [-5.889, -11.757, -7.688], [-5.897, -7.852, -7.681], [-5.871, -3.934, -7.628], [-1.949, -3.897, -7.622], [-5.885, -0.028, -7.593], [-9.81, -7.819, -7.583], [-7.83, -7.843, -6.239], [-7.831, -3.919, -6.237], [-3.95, -7.839, -6.242], [-3.913, -3.92, -6.238], [-3.906, 0.0, -6.245], [-0.024, -0.006, -6.246], [-7.841, -5.881, -4.852], [-7.841, -1.96, -4.852], [-3.921, -5.881, -4.852], [-3.921, -1.96, -4.852], [-7.841, -9.802, -4.852], [-3.921, -9.802, -4.852], [-5.881, -9.802, -3.465], [-5.881, -5.881, -3.465], [-9.802, -9.802, -3.465], [-1.96, -5.881, -3.465], [-1.96, -1.96, -3.465], [-5.881, -1.96, -3.465], [-5.881, -7.841, -2.079], [-5.881, -3.921, -2.079], [-9.802, -7.841, -2.079], [-1.96, -3.921, -2.079], [-5.881, -11.762, -2.079], [-9.802, -11.762, -2.079], [-3.921, -11.762, -0.693], [-3.921, -7.841, -0.693], [-7.841, -11.762, -0.693], [-7.841, -7.841, -0.693], [-7.841, -3.921, -0.693], [-3.921, -3.921, -0.693], [-3.921, -9.802, 0.693], [-3.921, -5.881, 0.693], [-7.841, -9.802, 0.693], [-7.841, -5.881, 0.693], [-7.841, -1.96, 0.693], [-3.921, -1.96, 0.693], [-5.881, -1.96, 2.079], [-9.802, -9.802, 2.079], [-1.96, -1.96, 2.079], [-5.881, -9.802, 2.079], [-5.881, -5.881, 2.079], [-1.96, -5.881, 2.079], [-9.802, -11.762, 3.465], [-9.802, -7.841, 3.465], [-5.881, -11.762, 3.465], [-5.881, -7.841, 3.465], [-5.881, -3.921, 3.465], [-1.96, -3.921, 3.465], [-3.921, -3.921, 4.852], [-7.841, -11.762, 4.852], [-7.841, -3.921, 4.852], [-3.921, -11.762, 4.852], [-3.921, -7.841, 4.852], [-7.841, -7.841, 4.852], [-3.928, -1.949, 6.253], [-7.838, -9.812, 6.267], [-7.833, -1.95, 6.211], [-3.924, -9.804, 6.247], [-3.92, -5.881, 6.243], [-7.832, -5.889, 6.229], [-9.785, -5.893, 7.612], [-1.93, -1.933, 7.597], [-5.913, -1.933, 7.631], [-5.886, -5.881, 7.633], [-9.816, -9.795, 7.654], [-5.866, -9.846, 7.668], [-1.891, -3.899, 8.925], [-5.891, -3.898, 8.998], [-5.872, -7.862, 9.012], [-9.811, -7.828, 9.045], [-5.95, 0.017, 9.06], [-1.925, -0.053, 9.096], [-3.848, -3.849, 10.24], [-7.851, -3.897, 10.406], [-3.962, -0.068, 10.38], [-7.824, -7.846, 10.407], [-3.942, -7.795, 10.438], [-7.844, -0.04, 10.61], [-3.921, -5.736, 11.652], [-7.914, -9.862, 11.724], [-7.772, -5.878, 11.775], [-4.011, -2.029, 11.766], [-4.046, -9.699, 11.911], [-7.616, -2.082, 12.012], [-5.821, -5.282, 13.11], [-1.97, -5.829, 13.021], [-1.997, -1.613, 13.033], [-9.84, -10.183, 13.137], [-6.125, -9.899, 13.311], [-5.682, -2.806, 13.469], [-5.403, -6.994, 14.736], [-5.54, -11.709, 14.738], [-6.507, -0.049, 14.771], [-4.017, -9.376, 14.906], [-2.696, -6.998, 14.923], [-9.342, -4.54, 14.878], [-8.059, -2.246, 14.946], [-6.647, -4.456, 15.5], [-3.074, -2.308, 15.04], [-9.246, -9.321, 15.206], [-7.906, -6.934, 15.382], [-4.101, -4.77, 15.363], [-6.619, -9.298, 15.662], [-8.007, -11.617, 15.852], [-5.388, -2.187, 15.852], [-4.691, -10.606, 17.198], [-7.18, -1.177, 17.316], [-3.419, -8.224, 17.264], [-8.517, -3.529, 17.329], [-7.172, -5.956, 17.71], [-4.621, -1.253, 18.243], [-8.499, -8.273, 17.649], [-4.55, -5.938, 18.267], [-9.834, -5.891, 17.515], [-2.009, -1.244, 17.546], [-3.362, -3.609, 17.526], [-9.878, -10.583, 17.736], [-5.873, -8.286, 18.247], [-7.204, -10.638, 18.28], [-5.963, -3.59, 18.165], [-3.593, -4.856, 20.506], [-7.659, -2.437, 20.079], [-3.707, -0.178, 20.721], [-3.724, -9.555, 19.842], [-7.563, -7.262, 20.285], [-8.903, -4.831, 19.822], [-5.056, -2.52, 20.757], [-1.182, -0.11, 19.741], [-8.916, -9.588, 20.215], [-4.909, -7.259, 20.772], [-2.38, -7.206, 19.761], [-6.244, -4.923, 20.43], [-2.512, -2.474, 19.918], [-6.346, -0.15, 20.172], [-6.254, -9.599, 20.784], [-9.254, -6.227, 22.32], [-5.322, -3.92, 23.037], [-1.504, -1.545, 22.36], [-9.332, -10.915, 22.771], [-5.337, -8.592, 23.126], [-2.68, -3.892, 22.895], [-6.692, -1.526, 22.771], [-6.672, -10.953, 23.226], [-2.802, -8.567, 22.216], [-6.646, -6.259, 22.936], [-3.956, -6.248, 23.168], [-7.918, -3.885, 22.319], [-4.019, -1.552, 23.22], [-4.134, -10.928, 22.207], [-7.995, -8.585, 22.831], [-3.165, -5.154, 25.433], [-7.157, -2.766, 25.117], [-3.214, -0.469, 25.537], [-3.23, -9.869, 24.78], [-7.158, -7.525, 25.372], [-8.455, -5.132, 24.746], [-4.564, -2.793, 25.677], [-0.68, -0.471, 24.678], [-8.466, -9.832, 25.464], [-4.451, -7.512, 25.657], [-1.903, -7.512, 24.736], [-5.845, -5.168, 25.512], [-1.892, -2.787, 25.51], [-5.871, -0.413, 25.297], [-5.775, -9.883, 25.629]]}}], "notes_on_the_results": {"notes": ["in its cell the two crystals have mixed, so the interface isn't abrupt: the barrier there is that of the mixed layer found, and not of the contact's own crystal and face, and the interface energy includes the heat of that reaction, as far as this thin cell and short search let it go"]}, "run_times": ["structure search with the learned potential PET-MAD (221 atoms): 2,237 s on 16 vCPUs (AMD EPYC).", "r²SCAN relaxation in our DFT code (221 atoms): 707 s on 60 vCPUs (AMD EPYC).", "r²SCAN single point in our DFT code (221 atoms): 402 s on 60 vCPUs (AMD EPYC)."]}